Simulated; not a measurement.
{"formula": "BaSrAuI", "space_group": "R3m", "property": "Bader charges", "method": {"name": "r²SCAN+rVV10, with Bader's analysis of the density", "program": "our DFT code", "known_error": "In our tests on over 100 crystals, our DFT code's and VASP's mean charges of an element differed by 0.01 e in the median, and by about 0.3 e at most, in perchlorates, where our DFT code's match a calculation with all the electrons."}, "notes": ["A Bader charge is not an oxidation state: in a salt it's usually smaller, and in an alloy it also counts how the atoms share the space.", "Our own script averages the atoms' charges, and gives any maximum of the density on a bond between two like atoms of a non-metal or metalloid to those atoms.", "The values leave out spin–orbit coupling.", "The remaining notes are on the crystal's structure and ground state.", "With spin–orbit coupling a gap in r²SCAN+rVV10 is usually too narrow, so it needn't be nearer the real one than the gap without."], "caution": "The crystal's structure or ground state is in some doubt; see the notes after the results.", "structure": {"cell": {"a": 4.559, "c": 25.692}, "sites": [["Ba", "3a", 0, 0, 0], ["Sr", "3a", 0, 0, 0.1968], ["Au", "3a", 0, 0, 0.596], ["I", "3a", 0, 0, 0.4331]], "relaxed_in": "r²SCAN+rVV10", "starting_structure": "a calculated one from the Alexandria database"}, "values": {"mean_charges_e": {"Ba": 1.24, "Sr": 1.36, "Au": -1.72, "I": -0.88}, "mean_basin_volumes_Å3": {"Ba": 30.5, "Sr": 23.7, "Au": 46.1, "I": 53.8}}, "ground_state": {"method": "r²SCAN+rVV10", "program": "our DFT code", "energy_above_hull_meV_per_atom": 35, "magnetic_order": "none"}, "notes_on_the_results": {"notes": ["The remaining notes are on the crystal's structure and ground state.", "In r²SCAN+rVV10, a gap as narrow as this crystal's is often half the real one, or less.", "Spin–orbit coupling takes the ground state's density of states at the Fermi level from 0.00 to 0.04 per eV per atom."]}, "run_times": {"this_property": ["Our DFT code, r²SCAN+rVV10 single point with Bader charges (4 atoms, 256 k-points): 17 s on 4 vCPUs (Intel Xeon)."]}}